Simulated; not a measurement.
{"formula": "Rb6OBr4", "space_group": "R-3c", "property": "Seebeck coefficient against doping and temperature", "of": {"carriers": "electrons"}, "method": {"name": "Boltzmann equation at a constant relaxation time, on r²SCAN's bands with spin–orbit coupling and without rVV10", "program": "The DFT code and BoltzTraP2 26.3.1", "known_error": "In our only tests with gaps over 1 eV in r²SCAN, on three oxides and TiCoSb, whose gaps reach 2.2 eV, it fell short of all 14 measured coefficients, typically by a third. Our checks add no k-points between the lines that a note describes, so a value can occasionally be off by several times what they show, above all where many bands cross near an edge, as in a supercell."}, "notes": ["Each mass is that of one parabolic band with as many electrons and the same conductivity or Seebeck coefficient.", "The values without an axis are for grains of all orientations side by side.", "While one sign of carrier conducts, the coefficient depends on how the relaxation time changes with energy, and not on its length. The second set of values has scattering in proportion to the density of states, which in doped crystals missed measurements by more, nearly always falling short, and sometimes had the wrong sign.", "The highest power factor is sought among the dopings of 10¹⁷ to 10²¹ per cm³ that give the coefficient the carriers' own sign, and leave the Fermi level within 0.5 eV of the gap.", "Doping only moves the Fermi level in the static crystal's bands, which is crude at 10²¹ per cm³. Phonon drag and polarons are left out, and whether the crystal can be so doped or so heated isn't calculated.", "The remaining notes are on the crystal's structure and ground state.", "The gap in r²SCAN+rVV10 is typically 20 to 30% too narrow, by our tests."], "caution": "Some of these results are doubtful; see the notes after them.", "values": {"net_doping_per_cm3": [1e+18, 1e+19, 1e+20, 1e+21], "seebeck_coefficient_microvolt_per_K": {"300 K": [-372, -185, -55, null], "600 K": [-463, -268, -103, null], "900 K": [-517, -321, -142, null]}, "seebeck_coefficient_with_scattering_by_density_of_states_microvolt_per_K": {"300 K": [-326, -145, -33, null], "600 K": [-414, -222, -67, null], "900 K": [-465, -270, -99, null]}, "seebeck_coefficient_by_axis_microvolt_per_K": {"a": {"300 K": [-372, -185, -55, null], "600 K": [-463, -268, -103, null], "900 K": [-517, -320, -142, null]}, "c": {"300 K": [-372, -185, -55, null], "600 K": [-463, -268, -103, null], "900 K": [-517, -321, -143, null]}}, "conductivity_over_relaxation_time_1e18_per_ohm_m_s": {"300 K": [0.071, 0.7, 6.5, null], "600 K": [0.068, 0.68, 6.4, null], "900 K": [0.066, 0.66, 6.3, null]}, "conductivity_over_relaxation_time_by_axis_1e18_per_ohm_m_s": {"a": {"300 K": [0.072, 0.71, 6.6, null], "600 K": [0.069, 0.69, 6.5, null], "900 K": [0.067, 0.66, 6.3, null]}, "c": {"300 K": [0.069, 0.68, 6.4, null], "600 K": [0.067, 0.66, 6.3, null], "900 K": [0.064, 0.64, 6.1, null]}}, "fermi_level_above_the_conduction_band_bottom_eV": {"300 K": [-0.05, 0.03, 0.19, null], "600 K": [-0.15, -0.02, 0.18, null], "900 K": [-0.27, -0.09, 0.16, null]}, "conductivity_mass_in_electron_masses": {"300 K": [0.4, 0.4, 0.43, null], "600 K": [0.41, 0.42, 0.44, null], "900 K": [0.43, 0.43, 0.45, null]}, "seebeck_mass_in_electron_masses": {"300 K": [0.39, 0.39, 0.4, null], "600 K": [0.39, 0.39, 0.4, null], "900 K": [0.4, 0.4, 0.41, null]}, "highest_power_factor_over_relaxation_time_1e10_W_per_m_K2_s": {"300 K": 2.6, "600 K": 7.1, "900 K": 13}, "doping_at_that_power_factor_per_cm3": {"300 K": 2e+19, "600 K": 6e+19, "900 K": 1e+20}, "seebeck_coefficient_at_that_power_factor_microvolt_per_K": {"300 K": -131, "600 K": -133, "900 K": -135}, "gap_of_these_bands_eV": 2.08}, "structure": {"cell": {"a": 12.864, "c": 16.465}, "sites": [["Rb", "36f", 0.0253, 0.1823, 0.4041], ["O", "6b", 0, 0, 0], ["Br", "6a", 0, 0, 0.25], ["Br", "18e", 0.3711, 0, 0.25]], "relaxed_in": "r²SCAN+rVV10", "starting_structure": "a measured one from the Crystallography Open Database"}, "ground_state": {"method": "r²SCAN+rVV10", "program": "dft", "energy_above_hull_meV_per_atom": 0, "magnetic_order": "none"}, "notes_on_the_results": {"notes": ["The bands have a gap of 2.08 eV, against a gap of 2.08 eV without spin–orbit coupling. Without spin–orbit coupling the ground state has a narrower gap, of 1.98 eV, but these bands' own was kept.", "Within 0.3 eV of their bottom, the conduction bands have minima at Γ (one valley).", "The sums count the calculated bands' states within 1.2 eV of the band edges, with BoltzTraP2's limit on the Fermi function's argument (fd._FD_XMAX) set to 60. For the second set, our script finds the mean squared velocity at each energy in bins of 0.005 meV, on up to eight randomly shifted k-meshes.", "BoltzTraP2 interpolated the bands from 223 k-points that symmetry leaves distinct, and misses further points near the edges by about 1 meV. The crystal's lattice planes lie up to 9.2 Å apart, so each k-point near a band edge was put on a line of 12 across the zone, at right angles to those planes. As a check, the sums were repeated with lines of half as many, with other random shifts. That changes the given tables of Seebeck coefficients and conductivities by 1% or less, with a coefficient's size taken as at least 86 μV/K and at most 500.", "A null Seebeck coefficient at one doping is where the Fermi level would lie over 0.5 eV beyond the gap, which wasn't calculated."]}, "run_times": {"this_property": ["r²SCAN single point, 2 runs (22 atoms): 16 s (3×3×3 k-mesh) and 22 s (54 k-points) on 4 vCPUs (AMD EPYC).", "r²SCAN single point with band energies (22 atoms, 3×3×3 k-mesh, bands at 24 k-points): 13 s on 16 vCPUs (AMD EPYC).", "r²SCAN single point with band energies (22 atoms, 3×3×3 k-mesh, bands at 3 k-points): 19 s on 4 vCPUs (AMD EPYC).", "r²SCAN+SOC single point with band energies, 3 runs (22 atoms, 3×3×3 k-mesh): from 18 s (bands at 12 k-points) to 65 s (bands at 22 k-points) on 16 vCPUs, summing to 2.0 min.", "r²SCAN+SOC single point with band energies (22 atoms, 3×3×3 k-mesh, bands at 173 k-points): 4.0 min on 16 vCPUs (Intel Xeon).", "BoltzTraP2, band interpolation and Boltzmann transport, 2 runs (22 atoms, 8 bands): 5 s (150 irreducible k-points) and 7 s (223 irreducible k-points) on 4 vCPUs (AMD EPYC).", "BoltzTraP2, band interpolation and search for valleys (22 atoms, 8 bands, 56 irreducible k-points): 2 s on 4 vCPUs (AMD EPYC).", "Together these used 1.7 vCPU-hours."]}}